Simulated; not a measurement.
{"formula": "SrPt2S4", "space_group": "P2_1/m", "property": "refractive index and optical absorption", "method": {"name": "r²SCAN by independent particles, moved to HSE06's gap, without excitons, local fields, phonons or spin–orbit coupling", "program": "dft", "known_error": "In our tests on 54 crystals with direct gaps over 1.2 eV, it missed the refractive index measured below the gap by 3% on average, while Abbe numbers were about a quarter too high, and absorption near the edge was often only half the measured."}, "notes": ["If p, d or f levels of Pt form a band edge, spin–orbit coupling mixes them, which can brighten a weak or forbidden transition, though not one that parity forbids, and can shrink the spread between polarisations.", "The onsets share the error of HSE06's gap. In our tests on nine compounds of Pd, Pt or Ir without moments, none an oxide, fluoride or chloride, HSE06 missed the measured gap by 0.3 eV on average, either way.", "Coordinates of k are in the reciprocal axes of the conventional cell.", "The remaining notes are on the crystal's structure and ground state.", "The gap in r²SCAN is typically 20 to 30% too narrow, by our tests."], "caution": "Some of these results are doubtful; see the notes after them.", "structure": {"cell": {"a": 6.748, "b": 6.879, "c": 6.829, "beta": 107.94}, "sites": [["Sr", "2e", 0.294, 0.25, 0.5018], ["Pt", "2a", 0, 0, 0], ["Pt", "2e", 0.5105, 0.25, 0.0013], ["S", "2e", 0.0232, 0.25, 0.7789], ["S", "2e", 0.7966, 0.25, 0.4902], ["S", "4f", 0.3602, 0.0075, 0.1449]], "relaxed_in": "r²SCAN", "starting_structure": "a guess, made by putting other elements into a known structure and scaling its cell"}, "values": {"refractive_index_at_long_wavelengths": 2.85, "electronic_permittivity": 8.12, "refractive_index_at_589_nm": 3.22, "refractive_index_at_589_nm_by_polarisation": {"nearly perpendicular to the ab plane": 3.03, "along b": 3.2, "at 7° from a": 3.42}, "birefringence_at_long_wavelengths": 0.207, "birefringence_at_589_nm": 0.386, "abbe_number": null, "onset_of_direct_absorption_at_1_per_μm_eV": 2.31, "onset_above_band_gap_eV": 0.29, "onset_of_direct_absorption_at_10_per_μm_eV": 2.81, "direct_absorption_at_589_nm_per_μm": 0, "efficiency_of_an_ideal_solar_cell_0.5_μm_thick_by_direct_absorption_percent": 13.8}, "ground_state": {"method": "r²SCAN", "program": "dft", "energy_above_hull_meV_per_atom": 80, "magnetic_order": "none"}, "notes_on_the_results": {"notes": ["Every transition is moved up by 0.73 eV, which makes the least direct gap 2.26 eV, as in HSE06. The band gap in HSE06 is 2.02 eV, and without phonons nothing is absorbed between the two.", "The transition across r²SCAN's least direct gap, at the zone-boundary point k = (0.5, 0, −0.5), is forbidden or nearly so: its Kane energy 2|p|²/m is under 0.01 eV. The first transition at that point whose mean Kane energy is 1 eV or more lies 0.06 eV higher.", "Some polarisation reaches 1 per μm at 2.28 eV, and at 2.65 eV all of them do, a spread of 0.37 eV. The first polarisation lies at 15° from a and the last nearly perpendicular to the ab plane, 70° apart.", "Up to 9 eV, the mean ε₂, smoothed, has peaks of 11 at 3.3 eV and 7.9 at 7.1 eV.", "The mean index rises by 0.3967 from 656 to 486 nm, for an Abbe number of 5.6, which doesn't count, since the crystal absorbs at or near those wavelengths.", "Sunlight (AM1.5G) offers 14.1 mA/cm² above the band gap of 2.02 eV, of which a film 500 nm thick on a mirror, with no reflection at its front, absorbs 8.8 by direct transitions. With only the radiative loss of a perfect absorber with that gap, a film's efficiency would be 13.8%.", "Spin–orbit coupling, which is left out, narrows the least direct gap by 0.09 eV, and may move the onsets by as much."]}, "run_times": {"this_property": ["HSE06 single point with band energies (14 atoms, 48 k-points, bands at 5 k-points): 41 s on 16 vCPUs (AMD EPYC).", "r²SCAN single point with independent-particle optics, 2 runs (14 atoms, 48 k-points): 16 s (1 k-point for the optics, 54 empty bands) and 9.5 min (88 empty bands) on 4 vCPUs (AMD EPYC).", "Together these used 50 vCPU-minutes."]}}